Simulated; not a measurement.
{"formula": "MgTi2O5", "space_group": "Cmc2_1", "property": "second-order optical susceptibility", "method": {"name": "r²SCAN perturbation theory to third order, for the electrons at low frequency with the ions held", "program": "The DFT code, with our own scripts for the figures over directions", "known_error": "In our tests on 17 crystals with gaps over 1.5 eV in r²SCAN, a main entry was typically 15% from the one measured with infrared light and at worst 3 times it, in NaNO₂, and small entries were far rougher."}, "notes": ["The response has local fields but no excitons, and keeps r²SCAN's own gap, which is about 3.3 eV on its k-mesh, though a mesh can miss the band edges.", "d is half of χ⁽²⁾, in Voigt's notation with x, y and z along a, b and c. Symmetry, and Kleinman's at low frequency, gives the entries that aren't listed, and all change sign in the inverted crystal.", "A powder's d is Kurtz and Perry's root mean square over orientations, which ignores phase matching. The largest d is a size, without its sign.", "Miller's ratio is the powder's d over the cube of the mean linear susceptibility.", "The remaining notes are on the crystal's structure and ground state.", "In a wide-gap oxide of Ti, V, Nb, Ta, Mo or W, the gap in r²SCAN is typically 0 to 15% below the measured edge of absorption, by our tests."], "values": {"powder_d_pm_per_V": 2.01, "largest_d_with_pump_and_harmonic_polarised_alike_pm_per_V": 4.73, "light_polarised_for_that_d": "along c", "d_pm_per_V": {"d33": 4.73, "d31": -0.14, "d32": 0.11}, "refractive_indices_for_light_polarised": {"along a": 2.206, "along b": 2.153, "along c": 2.276}, "miller_ratio_pm_per_V": 0.034}, "measured": ["Measured on MgTi2O5 (Cmcm): refractive index 2.23 (at 589 nm, greatest principal value).", "Measured on MgTi2O5 (Cmcm): refractive index 2.19 (at 589 nm, middle principal value)."], "structure": {"cell": {"a": 3.742, "b": 9.848, "c": 9.85}, "sites": [["Mg", "4a", 0, 0.1438, 0], ["Ti", "4a", 0, 0.1348, 0.3787], ["Ti", "4a", 0, 0.1852, 0.6824], ["O", "4a", 0, 0.043, 0.8141], ["O", "4a", 0, 0.0482, 0.5527], ["O", "4a", 0, 0.2539, 0.1974], ["O", "4a", 0, 0.2935, 0.5129], ["O", "4a", 0, 0.3186, 0.8549]], "relaxed_in": "r²SCAN", "starting_structure": "a calculated one from the Materials Project"}, "ground_state": {"method": "r²SCAN", "program": "dft", "energy_above_hull_meV_per_atom": 23, "magnetic_order": "none"}, "notes_on_the_results": {"notes": ["The remaining notes are on the crystal's structure and ground state.", "The crystal lies 23 meV per atom above another structure of this formula, one from the Materials Project in space group Cmcm."]}, "run_times": {"this_property": ["r²SCAN DFPT Raman tensors and χ⁽²⁾ with their ground state (16 atoms, 50 k-points, further k-points of its own for the field's response): 43 s on 16 vCPUs (AMD EPYC)."]}}